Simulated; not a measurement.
{"material": "amorphous Al₀.₉Hf₀.₁O₁.₅₅ on Si", "family": "amorphous insulators on silicon, germanium and other cubic channels", "design": {"channel": "Si", "host": "Al", "guest": "Hf", "share": 0.1, "nitrogen": 0}, "what": "one periodic stack of amorphous Al₀.₉Hf₀.₁O₁.₅₅ and Si(001), with two interfaces", "formula": "Al46Hf5O95Si88", "method": "A stack is periodic, with two abrupt interfaces on Si(001), and has no native oxide, interlayer, hydrogen or fixed charge. The insulator has just enough extra anions to take the electrons of the faces' cut bonds. The insulator was melted and quenched between the faces by the learned potential PET-MAD, with every mass set to 25 u, under restraints that keep the channel whole, its back bonds free of anions, the anions apart and the film unpolarised. Then r²SCAN relaxed it for up to about eight steps at one k-point, with the channel's inner planes held, and lined up the two sides by the potentials at their atoms. The insulator's edges are medians over 6 cells of the glass alone, which PET-MAD quenched and r²SCAN relaxed. They are from PBE0 with 1/ε∞ of exact exchange, in one snapshot of PET-MAD's zero-point and 300 K vibrations. The channel's edges are HSE06's at r²SCAN's lattice, with the valence edge raised as spin–orbit coupling raises r²SCAN's. The code is our DFT code, but for the channel's lattice and spin–orbit shift and the glass's ε∞, which are VASP's.", "check_against_measurements": {"summary": "This method failed its check, against internal photoemission from one group on 12 channels and photoemission from seven groups on silicon. Between channels, a change in the insulator's conduction edge over the channel's valence edge was 0.68 eV off (root mean square), where 0.5 was allowed and predicting no change gives 0.70. A change of insulator was 0.69 eV off for electrons, against 0.64, and 0.87 for holes, against 0.92. Without silica, both were about twice as far off as predicting no change. Against internal photoemission, the conduction edges of insulators other than silica lay 0.5 eV too low on silicon, on average, and 0.5 eV too high on germanium. Barriers for holes were 0.7 eV too high on average, and Al₂O₃'s and HfO₂'s on silicon 0.9 to 2.3 eV too high. Nine of the alloy channels weren't compared, SiGe among them. The channel's gap, which the barrier for electrons subtracts, is unchecked, as are the density, the permittivity and the bonds.", "properties": {}}, "caveats": ["The potential feels no long-range field, and it sets where the ions near the interface end up, and so the interface's dipole. Melting eight pairs again in r²SCAN moved their mean barriers by up to 0.7 eV, and the standard errors leave that out.", "A stack has a gap if r²SCAN gives it over 0.3 eV at its one k-point. The others are averaged in, and the mean is unsound if they are the majority.", "By our own rule, a cell is partly crystallised if its cations' strongest Bragg peak is over half a perfect crystal's. Glassy ones have 0.15 to 0.4 of it, and some lie between.", "The hybrid's gaps of these glasses can miss those of real films by about 2 eV either way. Silica's is 9.9 eV against a measured 8.9 (Afanas'ev and Stesmans, 2000)."], "why_null": "On silicon, melts by this potential put the conduction edges of Al₂O₃, AlN and ZrO₂ 0.9 to 1.7 eV below those from internal photoemission, so such melts' barriers are left null where the cations are mostly Al or mostly Zr.", "against_photoemission": "This very pair wasn't compared. In the check's Al₂O₃ on Si, the insulator's conduction edge over the channel's valence edge is 1.37 eV below the median of 4 series of measurements (whose values span 0.6 eV), and the barrier for holes is 1.87 eV above the median of 6 series of measurements (whose values span 1.0 eV). This design may miss by another amount.", "this_stack": {"electron_barrier_ev": null, "hole_barrier_ev": null, "r2scan_gap_at_one_k_point_ev": 1.143}, "mean_of_all_stacks": {"electron_barrier_ev": null, "hole_barrier_ev": null, "percent_with_a_gap": 90.0}, "partly_crystallised": false, "strongest_bragg_peak_of_the_cations": 0.192, "mean_atom_of_the_channel_faces": {"bonds_to_insulator_anions": 2.0, "bonds_to_insulator_cations": 0.062, "bonds_along_the_face": 0.0, "share_with_under_four_bonds": 0.0}, "largest_force_left_ev_angstrom": 0.05, "quench_ps": 13.8, "structure_from_learned_potential": {"lattice_angstrom": [[10.88, 0.0, 0.0], [0.0, 10.88, 0.0], [0.0, 0.0, 31.151]], "sites_fractional": [["Si", 0.9978, 0.9667, 0.4414], ["Si", 0.2785, 0.2698, 0.4377], ["Si", 0.9734, 0.4792, 0.4413], ["Si", 0.2769, 0.7676, 0.433], ["Si", 0.4693, 0.9823, 0.4293], ["Si", 0.7648, 0.2722, 0.4391], ["Si", 0.4856, 0.479, 0.4389], ["Si", 0.7606, 0.7872, 0.4407], ["Si", 0.1253, 0.3778, 0.3976], ["Si", 0.3668, 0.1279, 0.3889], ["Si", 0.1277, 0.8695, 0.3915], ["Si", 0.3838, 0.622, 0.3931], ["Si", 0.6254, 0.374, 0.3934], ["Si", 0.8833, 0.1232, 0.4], ["Si", 0.6235, 0.878, 0.3914], ["Si", 0.8662, 0.6278, 0.3988], ["Si", 0.0017, 0.2498, 0.3525], ["Si", 0.2446, 0.9994, 0.3476], ["Si", 0.9959, 0.7443, 0.3508], ["Si", 0.2486, 0.5011, 0.351], ["Si", 0.5018, 0.2497, 0.3488], ["Si", 0.7545, 0.0059, 0.3512], ["Si", 0.5033, 0.7485, 0.3487], ["Si", 0.7494, 0.5027, 0.3508], ["Si", 0.125, 0.125, 0.3056], ["Si", 0.375, 0.375, 0.3056], ["Si", 0.125, 0.625, 0.3056], ["Si", 0.375, 0.875, 0.3056], ["Si", 0.625, 0.125, 0.3056], ["Si", 0.875, 0.375, 0.3056], ["Si", 0.625, 0.625, 0.3056], ["Si", 0.875, 0.875, 0.3056], ["Si", 0.0, 0.0, 0.2619], ["Si", 0.25, 0.25, 0.2619], ["Si", 0.0, 0.5, 0.2619], ["Si", 0.25, 0.75, 0.2619], ["Si", 0.5, 0.0, 0.2619], ["Si", 0.75, 0.25, 0.2619], ["Si", 0.5, 0.5, 0.2619], ["Si", 0.75, 0.75, 0.2619], ["Si", 0.125, 0.375, 0.2183], ["Si", 0.375, 0.125, 0.2183], ["Si", 0.125, 0.875, 0.2183], ["Si", 0.375, 0.625, 0.2183], ["Si", 0.625, 0.375, 0.2183], ["Si", 0.875, 0.125, 0.2183], ["Si", 0.625, 0.875, 0.2183], ["Si", 0.875, 0.625, 0.2183], ["Si", 0.0, 0.25, 0.1746], ["Si", 0.25, 0.0, 0.1746], ["Si", 0.0, 0.75, 0.1746], ["Si", 0.25, 0.5, 0.1746], ["Si", 0.5, 0.25, 0.1746], ["Si", 0.75, 0.0, 0.1746], ["Si", 0.5, 0.75, 0.1746], ["Si", 0.75, 0.5, 0.1746], ["Si", 0.125, 0.125, 0.131], ["Si", 0.375, 0.375, 0.131], ["Si", 0.125, 0.625, 0.131], ["Si", 0.375, 0.875, 0.131], ["Si", 0.625, 0.125, 0.131], ["Si", 0.875, 0.375, 0.131], ["Si", 0.625, 0.625, 0.131], ["Si", 0.875, 0.875, 0.131], ["Si", 0.0012, 0.9982, 0.0855], ["Si", 0.2505, 0.2499, 0.0854], ["Si", 0.9942, 0.5051, 0.0883], ["Si", 0.2493, 0.7505, 0.0879], ["Si", 0.4935, 0.005, 0.0876], ["Si", 0.753, 0.2464, 0.0877], ["Si", 0.4974, 0.501, 0.0874], ["Si", 0.7495, 0.7528, 0.0861], ["Si", 0.1193, 0.3803, 0.0464], ["Si", 0.3706, 0.1219, 0.0389], ["Si", 0.1253, 0.8693, 0.042], ["Si", 0.3729, 0.6262, 0.0441], ["Si", 0.6259, 0.375, 0.0464], ["Si", 0.8777, 0.1245, 0.0418], ["Si", 0.6189, 0.881, 0.0456], ["Si", 0.8721, 0.6264, 0.0415], ["Si", 0.98, 0.2794, 0.0013], ["Si", 0.2699, 0.9649, 0.996], ["Si", 0.0204, 0.7248, 0.9972], ["Si", 0.2251, 0.5191, 0.0029], ["Si", 0.5269, 0.2324, 0.0024], ["Si", 0.7263, 0.0186, 0.0014], ["Si", 0.4852, 0.7664, 0.0015], ["Si", 0.763, 0.4785, 0.0005], ["O", 0.0408, 0.0503, 0.7092], ["O", 0.3637, 0.6387, 0.6048], ["O", 0.76, 0.4914, 0.5363], ["O", 0.2189, 0.9865, 0.9489], ["O", 0.068, 0.9688, 0.4876], ["O", 0.8653, 0.1991, 0.7534], ["O", 0.7344, 0.5302, 0.7507], ["O", 0.8674, 0.3749, 0.9908], ["O", 0.5941, 0.8875, 0.8352], ["O", 0.6896, 0.0142, 0.5369], ["O", 0.3423, 0.3302, 0.879], ["Al", 0.115, 0.6394, 0.509], ["Al", 0.5836, 0.4546, 0.7705], ["O", 0.3301, 0.4739, 0.6636], ["O", 0.5119, 0.4431, 0.569], ["Al", 0.539, 0.0655, 0.5205], ["O", 0.8218, 0.3943, 0.8264], ["Al", 0.6956, 0.7025, 0.6118], ["O", 0.0563, 0.3426, 0.8692], ["Al", 0.9609, 0.6934, 0.6636], ["O", 0.9694, 0.0242, 0.921], ["O", 0.6818, 0.6586, 0.8813], ["O", 0.5737, 0.6108, 0.6391], ["Al", 0.9749, 0.7379, 0.8584], ["Hf", 0.9082, 0.1704, 0.6873], ["Al", 0.5844, 0.0538, 0.8439], ["O", 0.8924, 0.2154, 0.546], ["Al", 0.8873, 0.9135, 0.6035], ["Al", 0.459, 0.5014, 0.6212], ["O", 0.8233, 0.2188, 0.8973], ["O", 0.4328, 0.053, 0.8205], ["O", 0.0133, 0.526, 0.49], ["Al", 0.5988, 0.5987, 0.9256], ["Al", 0.2818, 0.1825, 0.534], ["O", 0.6001, 0.0689, 0.8974], ["O", 0.3718, 0.8778, 0.4489], ["O", 0.6977, 0.14, 0.8143], ["O", 0.2739, 0.0413, 0.5641], ["O", 0.7854, 0.8155, 0.577], ["O", 0.6679, 0.3233, 0.7514], ["Al", 0.4991, 0.4078, 0.8539], ["Al", 0.4667, 0.7451, 0.6343], ["O", 0.0132, 0.9713, 0.5767], ["O", 0.684, 0.2566, 0.5723], ["O", 0.1291, 0.6892, 0.6482], ["O", 0.2885, 0.4437, 0.9646], ["O", 0.4501, 0.8493, 0.7599], ["Hf", 0.3717, 0.21, 0.7791], ["O", 0.1337, 0.1305, 0.8824], ["Hf", 0.8513, 0.3842, 0.7499], ["O", 0.4909, 0.9089, 0.5343], ["Al", 0.1588, 0.1099, 0.6073], ["O", 0.5264, 0.067, 0.4663], ["Al", 0.2106, 0.6746, 0.5944], ["Al", 0.5273, 0.2735, 0.5854], ["O", 0.3913, 0.8754, 0.6124], ["O", 0.0029, 0.4771, 0.7817], ["O", 0.5437, 0.5341, 0.4824], ["Al", 0.7542, 0.5606, 0.8407], ["O", 0.0972, 0.8402, 0.8768], ["O", 0.9928, 0.7377, 0.5289], ["Al", 0.6921, 0.1623, 0.7546], ["O", 0.9386, 0.6691, 0.7221], ["Al", 0.0827, 0.9304, 0.6728], ["Al", 0.8786, 0.8966, 0.9292], ["Al", 0.3364, 0.4901, 0.7205], ["O", 0.4642, 0.3585, 0.7997], ["O", 0.6987, 0.7731, 0.4873], ["Al", 0.6349, 0.2033, 0.9221], ["Al", 0.7724, 0.1206, 0.5669], ["Al", 0.438, 0.886, 0.8159], ["O", 0.8505, 0.8377, 0.8756], ["O", 0.9648, 0.78, 0.9532], ["O", 0.2387, 0.2036, 0.4819], ["O", 0.5004, 0.284, 0.9524], ["O", 0.206, 0.5963, 0.7325], ["Al", 0.1205, 0.9835, 0.9063], ["Al", 0.5072, 0.719, 0.7296], ["Al", 0.7781, 0.6833, 0.7497], ["Al", 0.7125, 0.7918, 0.8511], ["O", 0.38, 0.376, 0.4508], ["O", 0.6068, 0.5098, 0.8239], ["Al", 0.2319, 0.7175, 0.6937], ["Hf", 0.631, 0.0105, 0.6527], ["O", 0.537, 0.112, 0.7489], ["Al", 0.069, 0.8821, 0.5343], ["Al", 0.3914, 0.3901, 0.9288], ["O", 0.9468, 0.8569, 0.654], ["Al", 0.347, 0.8953, 0.5591], ["O", 0.3839, 0.8705, 0.9894], ["O", 0.4478, 0.1958, 0.5413], ["O", 0.7038, 0.2524, 0.4866], ["O", 0.2201, 0.2472, 0.8058], ["Al", 0.7505, 0.2603, 0.8495], ["Hf", 0.9191, 0.5753, 0.5613], ["Al", 0.3679, 0.0282, 0.6349], ["Al", 0.0064, 0.2741, 0.5815], ["O", 0.0676, 0.7126, 0.8083], ["Al", 0.9769, 0.4454, 0.8387], ["O", 0.4908, 0.3365, 0.637], ["O", 0.2111, 0.8043, 0.5562], ["O", 0.1966, 0.9789, 0.6397], ["O", 0.1252, 0.9594, 0.7989], ["Al", 0.596, 0.543, 0.5343], ["O", 0.5406, 0.7102, 0.9584], ["O", 0.4611, 0.9839, 0.68], ["O", 0.5232, 0.1014, 0.6137], ["O", 0.1257, 0.5756, 0.5623], ["O", 0.6208, 0.8321, 0.6377], ["O", 0.297, 0.0638, 0.7411], ["O", 0.7565, 0.9366, 0.9602], ["O", 0.7804, 0.7056, 0.807], ["O", 0.9189, 0.5829, 0.8615], ["Al", 0.0607, 0.6184, 0.7619], ["Al", 0.9854, 0.1894, 0.9076], ["Al", 0.6557, 0.8391, 0.5361], ["O", 0.3447, 0.3245, 0.7238], ["O", 0.6139, 0.3068, 0.8757], ["O", 0.8779, 0.8782, 0.4478], ["O", 0.2195, 0.6988, 0.4747], ["O", 0.6605, 0.7594, 0.7249], ["O", 0.856, 0.6368, 0.624], ["O", 0.6443, 0.1433, 0.9812], ["O", 0.1584, 0.2363, 0.5676], ["O", 0.1592, 0.849, 0.7148], ["Al", 0.7743, 0.328, 0.5295], ["O", 0.7013, 0.5111, 0.9552], ["Al", 0.3555, 0.307, 0.6661], ["O", 0.0398, 0.2432, 0.9565], ["O", 0.9063, 0.35, 0.6911], ["Al", 0.4402, 0.9934, 0.734], ["O", 0.7347, 0.0981, 0.6983], ["O", 0.4729, 0.5588, 0.743], ["Al", 0.1737, 0.833, 0.8263], ["O", 0.3926, 0.7297, 0.6871], ["O", 0.9538, 0.4208, 0.5866], ["O", 0.8725, 0.3728, 0.4548], ["O", 0.7963, 0.0455, 0.6173], ["Al", 0.1991, 0.264, 0.8605], ["O", 0.3237, 0.7969, 0.834], ["O", 0.016, 0.1797, 0.6298], ["O", 0.4849, 0.5013, 0.9027], ["O", 0.6103, 0.6875, 0.5609], ["O", 0.1245, 0.62, 0.9845], ["Al", 0.1533, 0.9951, 0.748], ["O", 0.2924, 0.1793, 0.6404]]}, "structure_after_r2scan": {"lattice_angstrom": [[10.88, 0.0, 0.0], [0.0, 10.88, 0.0], [0.0, 0.0, 31.151]], "sites_fractional": [["Si", 0.0, 0.9664, 0.4392], ["Si", 0.2813, 0.2713, 0.4366], ["Si", 0.9691, 0.4761, 0.4423], ["Si", 0.2798, 0.7689, 0.4311], ["Si", 0.4702, 0.9825, 0.4275], ["Si", 0.764, 0.2665, 0.4379], ["Si", 0.4888, 0.4799, 0.4374], ["Si", 0.7641, 0.7858, 0.4389], ["Si", 0.1233, 0.3773, 0.3987], ["Si", 0.3667, 0.1285, 0.3881], ["Si", 0.129, 0.869, 0.3903], ["Si", 0.3863, 0.6222, 0.3924], ["Si", 0.6268, 0.3723, 0.393], ["Si", 0.8857, 0.1225, 0.3995], ["Si", 0.6252, 0.8773, 0.391], ["Si", 0.866, 0.6245, 0.3989], ["Si", 0.002, 0.2507, 0.352], ["Si", 0.2451, 0.9996, 0.3469], ["Si", 0.9959, 0.7431, 0.3505], ["Si", 0.2483, 0.501, 0.3511], ["Si", 0.5018, 0.2495, 0.3481], ["Si", 0.7549, 0.0057, 0.3507], ["Si", 0.5042, 0.7491, 0.348], ["Si", 0.7496, 0.5014, 0.3502], ["Si", 0.125, 0.125, 0.3056], ["Si", 0.375, 0.375, 0.3056], ["Si", 0.125, 0.625, 0.3056], ["Si", 0.375, 0.875, 0.3056], ["Si", 0.625, 0.125, 0.3056], ["Si", 0.875, 0.375, 0.3056], ["Si", 0.625, 0.625, 0.3056], ["Si", 0.875, 0.875, 0.3056], ["Si", 0.0, 0.0, 0.2619], ["Si", 0.25, 0.25, 0.2619], ["Si", 0.0, 0.5, 0.2619], ["Si", 0.25, 0.75, 0.2619], ["Si", 0.5, 0.0, 0.2619], ["Si", 0.75, 0.25, 0.2619], ["Si", 0.5, 0.5, 0.2619], ["Si", 0.75, 0.75, 0.2619], ["Si", 0.125, 0.375, 0.2183], ["Si", 0.375, 0.125, 0.2183], ["Si", 0.125, 0.875, 0.2183], ["Si", 0.375, 0.625, 0.2183], ["Si", 0.625, 0.375, 0.2183], ["Si", 0.875, 0.125, 0.2183], ["Si", 0.625, 0.875, 0.2183], ["Si", 0.875, 0.625, 0.2183], ["Si", 0.0, 0.25, 0.1746], ["Si", 0.25, 0.0, 0.1746], ["Si", 0.0, 0.75, 0.1746], ["Si", 0.25, 0.5, 0.1746], ["Si", 0.5, 0.25, 0.1746], ["Si", 0.75, 0.0, 0.1746], ["Si", 0.5, 0.75, 0.1746], ["Si", 0.75, 0.5, 0.1746], ["Si", 0.125, 0.125, 0.131], ["Si", 0.375, 0.375, 0.131], ["Si", 0.125, 0.625, 0.131], ["Si", 0.375, 0.875, 0.131], ["Si", 0.625, 0.125, 0.131], ["Si", 0.875, 0.375, 0.131], ["Si", 0.625, 0.625, 0.131], ["Si", 0.875, 0.875, 0.131], ["Si", 0.0008, 0.9985, 0.0852], ["Si", 0.2505, 0.2496, 0.086], ["Si", 0.9966, 0.5032, 0.0883], ["Si", 0.2499, 0.7502, 0.0872], ["Si", 0.4971, 0.0019, 0.0874], ["Si", 0.7522, 0.2467, 0.0875], ["Si", 0.4984, 0.5003, 0.0875], ["Si", 0.751, 0.7519, 0.0861], ["Si", 0.1225, 0.3796, 0.0457], ["Si", 0.3706, 0.1201, 0.0399], ["Si", 0.1251, 0.8709, 0.0409], ["Si", 0.3756, 0.6246, 0.0437], ["Si", 0.628, 0.3772, 0.0455], ["Si", 0.877, 0.1261, 0.0411], ["Si", 0.623, 0.879, 0.044], ["Si", 0.8738, 0.6248, 0.0418], ["Si", 0.9824, 0.2795, 0.0013], ["Si", 0.2755, 0.9641, 0.9965], ["Si", 0.0214, 0.7224, 0.9978], ["Si", 0.2274, 0.5201, 0.0024], ["Si", 0.5233, 0.2336, 0.0042], ["Si", 0.7273, 0.0204, 0.9998], ["Si", 0.4885, 0.7635, 0.0011], ["Si", 0.7683, 0.4774, 0.9997], ["O", 0.0538, 0.0536, 0.7078], ["O", 0.3744, 0.6423, 0.6029], ["O", 0.7699, 0.4957, 0.5338], ["O", 0.236, 0.9908, 0.9479], ["O", 0.072, 0.9714, 0.4852], ["O", 0.875, 0.1976, 0.7518], ["O", 0.7477, 0.5295, 0.7495], ["O", 0.8719, 0.3745, 0.9878], ["O", 0.6098, 0.888, 0.8323], ["O", 0.7052, 0.0195, 0.5337], ["O", 0.3621, 0.3251, 0.8771], ["Al", 0.1197, 0.6405, 0.5071], ["Al", 0.5973, 0.4535, 0.7698], ["O", 0.3454, 0.4775, 0.6624], ["O", 0.5245, 0.4503, 0.5669], ["Al", 0.5572, 0.0768, 0.5165], ["O", 0.8378, 0.3943, 0.8255], ["Al", 0.7071, 0.7083, 0.61], ["O", 0.0988, 0.3705, 0.8645], ["Al", 0.9726, 0.6986, 0.6613], ["O", 0.9908, 0.0124, 0.9225], ["O", 0.6915, 0.6601, 0.8799], ["O", 0.5852, 0.6157, 0.6374], ["Al", 0.9897, 0.7382, 0.8582], ["Hf", 0.9208, 0.1732, 0.6857], ["Al", 0.5947, 0.0531, 0.8412], ["O", 0.9069, 0.2225, 0.5421], ["Al", 0.9, 0.9195, 0.6008], ["Al", 0.4721, 0.5061, 0.6191], ["O", 0.8669, 0.2092, 0.887], ["O", 0.445, 0.049, 0.8173], ["O", 0.0127, 0.5274, 0.4906], ["Al", 0.6065, 0.602, 0.9247], ["Al", 0.2964, 0.188, 0.5327], ["O", 0.5933, 0.0654, 0.8951], ["O", 0.3728, 0.8795, 0.4482], ["O", 0.7049, 0.1444, 0.813], ["O", 0.2917, 0.0485, 0.5642], ["O", 0.7955, 0.8219, 0.5755], ["O", 0.6796, 0.3242, 0.7488], ["Al", 0.515, 0.4029, 0.8541], ["Al", 0.4783, 0.7495, 0.6317], ["O", 0.0276, 0.9758, 0.5746], ["O", 0.6989, 0.2639, 0.5684], ["O", 0.1402, 0.6933, 0.6459], ["O", 0.2879, 0.4524, 0.9615], ["O", 0.4675, 0.8503, 0.7566], ["Hf", 0.3875, 0.2082, 0.7764], ["O", 0.1475, 0.1325, 0.8822], ["Hf", 0.864, 0.3836, 0.7497], ["O", 0.5057, 0.9183, 0.5321], ["Al", 0.171, 0.1154, 0.6056], ["O", 0.5293, 0.0698, 0.4633], ["Al", 0.2222, 0.6799, 0.5915], ["Al", 0.5432, 0.2814, 0.5821], ["O", 0.4045, 0.8795, 0.6096], ["O", 0.014, 0.4801, 0.7792], ["O", 0.5498, 0.5351, 0.4806], ["Al", 0.7682, 0.5608, 0.8402], ["O", 0.1156, 0.8377, 0.8752], ["O", 0.0019, 0.7422, 0.5282], ["Al", 0.7039, 0.1639, 0.7527], ["O", 0.9514, 0.6722, 0.7199], ["Al", 0.0959, 0.9346, 0.6708], ["Al", 0.8881, 0.8938, 0.9292], ["Al", 0.3495, 0.4921, 0.7191], ["O", 0.4799, 0.3545, 0.7992], ["O", 0.7047, 0.7725, 0.4861], ["Al", 0.6023, 0.1969, 0.9229], ["Al", 0.7867, 0.1285, 0.5631], ["Al", 0.4536, 0.8832, 0.8127], ["O", 0.8645, 0.8382, 0.8741], ["O", 0.9636, 0.7714, 0.9529], ["O", 0.2473, 0.2034, 0.4812], ["O", 0.4879, 0.2829, 0.9534], ["O", 0.218, 0.5984, 0.7303], ["Al", 0.1403, 0.9801, 0.9051], ["Al", 0.5218, 0.7185, 0.7265], ["Al", 0.7912, 0.6823, 0.748], ["Al", 0.7264, 0.7916, 0.8496], ["O", 0.3812, 0.3792, 0.4498], ["O", 0.6236, 0.5028, 0.8237], ["Al", 0.2442, 0.7196, 0.6912], ["Hf", 0.6433, 0.0168, 0.6488], ["O", 0.5504, 0.1113, 0.7466], ["Al", 0.0803, 0.8857, 0.5318], ["Al", 0.392, 0.3972, 0.927], ["O", 0.9593, 0.8623, 0.6518], ["Al", 0.3616, 0.9012, 0.5561], ["O", 0.3859, 0.8663, 0.9897], ["O", 0.4617, 0.2039, 0.5386], ["O", 0.7029, 0.2416, 0.4856], ["O", 0.2364, 0.2348, 0.804], ["Al", 0.7677, 0.2581, 0.8497], ["Hf", 0.927, 0.5777, 0.5591], ["Al", 0.3808, 0.0344, 0.6307], ["Al", 0.0184, 0.2793, 0.5788], ["O", 0.0798, 0.7121, 0.8067], ["Al", 0.994, 0.4498, 0.8371], ["O", 0.5043, 0.3413, 0.6341], ["O", 0.2243, 0.8112, 0.5538], ["O", 0.2093, 0.9852, 0.6381], ["O", 0.1431, 0.9565, 0.7969], ["Al", 0.607, 0.5503, 0.5317], ["O", 0.5413, 0.7116, 0.9566], ["O", 0.4742, 0.9918, 0.6763], ["O", 0.5367, 0.1081, 0.6102], ["O", 0.136, 0.5805, 0.5603], ["O", 0.6317, 0.837, 0.6359], ["O", 0.3107, 0.0639, 0.7378], ["O", 0.7645, 0.9489, 0.9568], ["O", 0.7903, 0.7047, 0.8052], ["O", 0.9304, 0.5854, 0.86], ["Al", 0.0725, 0.6202, 0.7597], ["Al", 0.0038, 0.1731, 0.91], ["Al", 0.6663, 0.8454, 0.5342], ["O", 0.3593, 0.3265, 0.722], ["O", 0.6313, 0.3024, 0.8785], ["O", 0.8818, 0.8765, 0.4465], ["O", 0.2219, 0.6991, 0.4726], ["O", 0.6753, 0.7566, 0.7219], ["O", 0.8668, 0.6424, 0.6221], ["O", 0.636, 0.142, 0.9799], ["O", 0.1711, 0.241, 0.5659], ["O", 0.172, 0.8516, 0.7123], ["Al", 0.7889, 0.3329, 0.5221], ["O", 0.7074, 0.5155, 0.9547], ["Al", 0.3711, 0.3112, 0.6641], ["O", 0.0481, 0.2392, 0.9576], ["O", 0.9249, 0.3514, 0.6913], ["Al", 0.4538, 0.9936, 0.7304], ["O", 0.7456, 0.1036, 0.695], ["O", 0.4867, 0.559, 0.7419], ["Al", 0.1892, 0.8291, 0.824], ["O", 0.405, 0.7329, 0.685], ["O", 0.9656, 0.4257, 0.5852], ["O", 0.8668, 0.3706, 0.4602], ["O", 0.8094, 0.0524, 0.6139], ["Al", 0.2155, 0.2644, 0.8582], ["O", 0.3397, 0.7917, 0.8299], ["O", 0.0276, 0.1844, 0.6276], ["O", 0.4953, 0.5007, 0.9014], ["O", 0.62, 0.6933, 0.5596], ["O", 0.1271, 0.6211, 0.9846], ["Al", 0.1673, 0.997, 0.7462], ["O", 0.3058, 0.1854, 0.6382]]}, "definitions": "The barrier for holes is the channel's valence edge less the insulator's, and that for electrons is the insulator's conduction edge less the channel's. By our own rule, the glass's valence edge passes over one filled level for every 20 anions, which in oxides usually puts it 0.2 to 0.7 eV under the highest, and with nitrogen can put it further. Its conduction edge passes over up to as many empty levels that are spread over fewer than ten atoms.", "run_times": ["r²SCAN and HSE06 on the channel's crystal in our DFT code (8 atoms): 26 s on 16 vCPUs (Intel Xeon).", "melt, quench and vibrations of the glass with PET-MAD, 6 runs (120 atoms): 1,011 to 3,952 s each on 4 vCPUs (AMD EPYC, Intel Xeon).", "r²SCAN relaxation of the glass in our DFT code, 6 runs (120 atoms): 106 to 282 s each on 16 vCPUs (AMD EPYC, Intel Xeon).", "levels of the glass in our DFT code, once with HSE06 and twice with dielectric-dependent PBE0, 6 runs (120 atoms): 231 to 403 s each on 16 vCPUs (AMD EPYC, Intel Xeon).", "melt and quench of the insulator on the channel with PET-MAD, 10 runs (234 atoms): 991 to 3,363 s each on 16 vCPUs (AMD EPYC).", "r²SCAN relaxation of the stack in our DFT code, 10 runs (234 atoms): 95 to 232 s each on 16 vCPUs (AMD EPYC, Intel Xeon)."]}